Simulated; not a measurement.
{"formula": "RbCuFe2Br8", "space_group": "C2/m", "property": "refractive index and optical absorption", "method": {"name": "r²SCAN+U+rVV10 by independent particles, moved to HSE06's gap, without excitons, local fields, phonons or spin–orbit coupling", "program": "dft", "known_error": "We have no test on magnets, and in our tests on 54 other crystals with direct gaps over 1.2 eV, it missed the refractive index measured below the gap by 3% on average."}, "notes": ["The onsets share the error of HSE06's gap. In our tests on 44 magnetic insulators of 3d metals, HSE06 missed the measured gap, mostly an edge of absorption, by 0.7 eV on average, and was usually too wide.", "The remaining notes are on the crystal's structure and ground state.", "r²SCAN binds monovalent Cu in halides too weakly against divalent Cu and the metal, by 0.3 to 0.5 eV for each Cu atom in our tests against measurement. So it makes the real CuCl, CuBr and CuI unstable, and halides with less Cu too stable.", "In our tests on five chlorides and bromides, the gap in r²SCAN with a U was up to 1.5 eV too narrow.", "r²SCAN+U+rVV10 can choose the wrong magnetic order, or give one to a crystal that really has none."], "caution": "Some of these results are doubtful; see the notes after them.", "values": {"refractive_index_at_long_wavelengths": 2.13, "electronic_permittivity": 4.55, "refractive_index_at_589_nm": 2.86, "refractive_index_at_589_nm_by_polarisation": {"at 33° from c": 2.19, "along b": 3.36, "at 43° from a": 3.03}, "birefringence_at_long_wavelengths": 0.175, "birefringence_at_589_nm": 1.166, "abbe_number": null, "onset_of_direct_absorption_at_1_per_μm_eV": 1.84, "onset_above_band_gap_eV": 0.04, "onset_of_direct_absorption_at_10_per_μm_eV": 1.96, "direct_absorption_at_589_nm_per_μm": 22, "efficiency_of_an_ideal_solar_cell_0.5_μm_thick_by_direct_absorption_percent": 25.4}, "structure": {"cell": {"a": 10.574, "b": 7.488, "c": 9.572, "beta": 99.79}, "sites": [["Rb", "2a", 0, 0, 0], ["Cu", "2c", 0, 0, 0.5], ["Fe", "4i", 0.3929, 0, 0.7112], ["Br", "4i", 0.2385, 0, 0.5019], ["Br", "4i", 0.3177, 0, 0.9288], ["Br", "8j", 0.0294, 0.2486, 0.7042]], "relaxed_in": "r²SCAN+U+rVV10 (U = 2.5 eV on Fe)", "starting_structure": "a calculated one from the Alexandria database"}, "ground_state": {"method": "r²SCAN+U+rVV10", "program": "dft", "energy_above_hull_meV_per_atom": 76, "magnetic_order": "antiferromagnetic"}, "notes_on_the_results": {"notes": ["Every transition is moved up by 1.04 eV, which makes the least direct gap 1.84 eV, as in HSE06. The band gap in HSE06 is 1.81 eV, and without phonons nothing is absorbed between the two.", "The transition across r²SCAN+U+rVV10's least direct gap is weak: its Kane energy 2|p|²/m is 0.05 eV, as a mean over polarisations. No transition at that point up to 3.0 eV higher has a mean Kane energy of 1 eV.", "Some polarisation reaches 1 per μm at 1.84 eV, and at 2.00 eV all of them do, a spread of 0.16 eV. The first polarisation lies at 38° from a and the last at 35° from c, 77° apart.", "Up to 9 eV, the mean ε₂, smoothed by 0.1 eV, has peaks of 6.6 at 2.2 eV, 2.7 at 4.0 eV and 1.5 at 5.5 eV.", "Light of 589 nm lies above the direct gap, so the index there is the real part of a complex one, which we haven't tested and which can change fast with the wavelength. The mean index doesn't rise from 656 nm to 486, where it is 2.89 and 1.42, so it has no Abbe number.", "The mean indices, the absorption, its onsets and the efficiency are from n and k averaged over the three principal polarisations, whose permittivities are the eigenvalues of the complex tensor. The electronic permittivity is the mean of those eigenvalues in the static limit, and so needn't be the mean index squared. At 589 nm the three polarisations have indices of 2.25, 2.99 and 3.36, and coefficients 4πk/λ of 9.6, 9.0 and 47 per μm. The principal polarisations aren't all linear here, so their indices differ from those of linear ones, which give the birefringence. The onsets that are given for single polarisations are for linear ones, which needn't be these. Where the polarisations differ much, a real film or powder can be far from their mean, depending on its grains' size and orientation.", "Sunlight (AM1.5G) offers 19.5 mA/cm² above the band gap of 1.81 eV, of which a film 500 nm thick on a mirror, with no reflection at its front, absorbs 18.4. With only the radiative loss of a perfect absorber with that gap, a film's efficiency would be 25.4%. That is as uncertain as the absorption near the edge.", "The shift exceeds the gap that it corrects, so the strength of the absorption near the edge is uncertain. Where that absorption is strong, the index is uncertain too, even at long wavelengths. In a magnet one shift for all transitions is crude, and those within an ion's own shell, which colour many such crystals, are missing."]}, "run_times": {"this_property": ["HSE06 single point with band energies (24 atoms, 12 k-points, bands at 7 k-points, spin-polarised): 56 s on 32 vCPUs (Intel Xeon).", "r²SCAN+U+rVV10 single point with independent-particle optics (24 atoms, 54 k-points, 266 bands, k·p interpolation between the k-points, spin-polarised): 3.0 min on 16 vCPUs (Intel Xeon).", "r²SCAN+U+rVV10 single point with independent-particle optics (24 atoms, 54 k-points, 1 k-point for the optics, 59 empty bands, spin-polarised): 1.7 min on 16 vCPUs (Intel Xeon).", "Together these used 1.7 vCPU-hours."]}}